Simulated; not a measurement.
{"formula": "La2Pt15Ag2", "space_group": "R-3m", "property": "electric field gradients and quadrupole couplings", "method": {"name": "r²SCAN", "program": "dft", "known_error": "These runs use's own PAW data, which differ from the ground state's."}, "notes": ["The gradients are for atoms at rest. Vzz is the tensor's principal value of largest size. A coupling is the size of eQVzz/h, for the isotope's tabulated quadrupole moment Q (Stone, IAEA, INDC(NDS)-0833, 2021). A site's number counts its element's sites in the structure's order.", "Spin–orbit coupling is left out, which can move the gradients at and beside Pt. In our tests it moved some heavy elements' by next to nothing, and Bi's in Bi₂Se₃ by over half."], "caution": "Some of these results are doubtful; see the notes after them.", "structure": {"cell": {"a": 9.337, "c": 13.329}, "sites": [["La", "6c", 0, 0, 0.3436], ["Pt", "9d", 0.5, 0, 0.5], ["Pt", "18f", 0.3138, 0, 0], ["Pt", "18h", 0.165, 0.835, 0.4921], ["Ag", "6c", 0, 0, 0.0995]], "relaxed_in": "r²SCAN", "starting_structure": "a calculated one from the Alexandria database"}, "values": {"sites": {"La": {"Vzz_1e21_V_per_m2": 12.1, "asymmetry": 0.0, "isotope": "139La", "quadrupole_coupling_size_MHz": 60.3, "highest_NQR_line_MHz": 12.9}, "Pt1": {"Vzz_1e21_V_per_m2": 10.3, "asymmetry": 0.53, "Vzz_axis": "at 73° to its shortest bond (to Pt)"}, "Pt2": {"Vzz_1e21_V_per_m2": -7.95, "asymmetry": 0.38, "Vzz_axis": "at 28° to its shortest bond (to Pt)"}, "Pt3": {"Vzz_1e21_V_per_m2": -14.5, "asymmetry": 0.7, "Vzz_axis": "at right angles to c"}, "Ag": {"Vzz_1e21_V_per_m2": 8.71, "asymmetry": 0.0}}}, "ground_state": {"method": "r²SCAN", "program": "dft", "energy_above_hull_meV_per_atom": 24, "magnetic_order": "none"}, "notes_on_the_results": {"notes": ["By Löwdin's projections in the DFT code, Pt1's d orbitals hold 8.96 electrons, and dxy + dx²−y² − (dxz + dyz)/2 − dz² is −0.17, with z along the axis of Vzz; Pt2's d orbitals hold 9.00 electrons, and dxy + dx²−y² − (dxz + dyz)/2 − dz² is +0.25, with z along the axis of Vzz; Pt3's d orbitals hold 8.95 electrons, and dxy + dx²−y² − (dxz + dyz)/2 − dz² is +0.16, with z along the axis of Vzz. These counts move charge from anions to cations, so they compare only between sites with like neighbours, and to about 0.03 electron. A positive imbalance makes Vzz more positive, but uneven p orbitals, which aren't counted, often outweigh it.", "The gradient at Pt1, Pt2 and Pt3 is what is left of large parts that cancel.", "At La and Ag, a coarser mesh of k-points may change the gradient by up to a quarter, or by 0.04 × 10²¹ V/m² where it is small.", "We haven't compared a gradient at Pt1, Pt2 and Pt3 with measurement, so the known error doesn't cover it."]}, "run_times": {"this_property": ["r²SCAN single point with electric field gradients (19 atoms, 9×9×9 k-mesh): 3.7 min on 4 vCPUs (Intel Xeon).", "r²SCAN single point with electric field gradients on a coarser k-mesh as a check (19 atoms, 7×7×7 k-mesh): 2.6 min on 4 vCPUs (Intel Xeon).", "r²SCAN single point (19 atoms, 7×7×7 k-mesh): 33 s on 16 vCPUs (Intel Xeon).", "Together these used 34 vCPU-minutes."]}}